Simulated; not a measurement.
{"formula": "MgCoAs2O7", "space_group": "P2_1/c", "property": "band gap", "method": {"name": "HSE06, without phonons or spin–orbit coupling", "program": "dft", "known_error": "In our tests on 44 magnetic insulators of 3d metals, HSE06 missed the measured gap, mostly an edge of absorption, by 0.7 eV on average, and was usually too wide."}, "notes": ["HSE06's band edges were sought on its k-mesh, at points where the ground state's bands lie at or near their edges, and where its own levels pointed to a narrower gap. So a place that symmetry doesn't fix is usually taken from those bands, and is only rough.", "Excitations within a partly filled d shell can absorb light far below this gap.", "Coordinates of k are in the reciprocal axes of the conventional cell.", "The remaining notes are on the crystal's structure and ground state.", "r²SCAN+U can choose the wrong magnetic order, or give one to a crystal that really has none."], "structure": {"cell": {"a": 7.207, "b": 8.527, "c": 9.574, "beta": 114.76}, "sites": [["Mg", "4e", 0.2319, 0.0691, 0.1132], ["Co", "4e", 0.3061, 0.0572, 0.6719], ["As", "4e", 0.0457, 0.7361, 0.7318], ["As", "4e", 0.4776, 0.7291, 0.0366], ["O", "4e", 0.0169, 0.592, 0.6059], ["O", "4e", 0.0986, 0.5925, 0.177], ["O", "4e", 0.1471, 0.2446, 0.7139], ["O", "4e", 0.2427, 0.6667, 0.9009], ["O", "4e", 0.364, 0.2414, 0.5508], ["O", "4e", 0.4504, 0.5996, 0.612], ["O", "4e", 0.4765, 0.0797, 0.3394]], "relaxed_in": "r²SCAN+U (U = 2.3 eV on Co)", "starting_structure": "a calculated one from the Alexandria database"}, "values": {"band_gap_eV": 4.01, "gap_type": "indirect, but nearly direct", "valence_top_at": "near k = (0.17, 0.49, −0.54)", "conduction_bottom_at": "Γ", "least_direct_gap_eV": 4.04, "least_direct_gap_at": "Γ", "sizes_of_the_largest_moments_within_atomic_spheres_μB": {"Co": 2.58}}, "ground_state": {"method": "r²SCAN+U", "program": "dft", "energy_above_hull_meV_per_atom": 4, "band_gap_eV": 3.08, "magnetic_order": "antiferromagnetic"}, "run_times": {"this_property": ["HSE06 single point with band energies (44 atoms, 12 k-points, bands at 7 k-points, spin-polarised): 1.7 min on 32 vCPUs (AMD EPYC)."]}}